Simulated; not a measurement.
{"formula": "Cu3AsS4", "space_group": "Pmn2_1", "property": "point defect", "of": {"defect": "N on S's site", "site": ["S", "2a", 0, 0.1575, 0.3719]}, "method": {"name": "r²SCAN supercell at one k-point, searched from several starting structures in PBEsol, corrected for its size, and set against HSE06's band edges", "program": "VASP 6.6.1, with our DFT code for the band edges and the permittivity, and pydefect 0.10.1 for the correction", "known_error": "Twenty-four acceptors' levels were 0.26 eV from measured ones on average, and mostly too deep; formation energies were 0.5 eV off for Schottky and Frenkel pairs, nearly all in halides, and a like calculation of neutral oxygen vacancies was 0.8 eV off."}, "notes": ["N₂ is taken as no richer than at 1000 K and 1 bar, and all else is at 0 K.", "Only the nearest neighbours are listed, so longer bonds may be left out.", "The remaining notes are on the crystal's structure and ground state.", "r²SCAN puts Cu's and Ag's filled d levels too high, so such a compound's gap is typically 0.6 to 1.1 eV too narrow, and can close."], "caution": "Some of these results are doubtful; see the notes after them.", "values": {"host_band_gap_eV": 0.94, "stable_charges": [0, -1], "further_charges_may_be_stable": true, "transition_levels": [{"charges": "0/-1", "above_valence_band_eV": null, "below_conduction_band_eV": null}], "formation_energy_with_fermi_level_at_valence_band_top_eV": {"0": null, "-1": 3.46}, "formation_energy_with_fermi_level_in_mid_gap_eV": 3.0, "growth_for_these_energies": {"favours_the_defect": "most", "chemical_potentials_from_elements_at_0_K_eV": {"N": -1.03, "S": 0.0}, "in_equilibrium_with": ["the phases into which the crystal would decompose, in its place", "N₂ gas at 1000 K and 1 bar", "solid Cu₉As₄S₁₂ (structure by analogy)", "solid CuS from our own calculations"]}}, "structure": {"cell": {"a": 7.373, "b": 6.407, "c": 6.127}, "sites": [["Cu", "2a", 0, 0.1595, 0], ["Cu", "4b", 0.2494, 0.3285, 0.5047], ["As", "2a", 0, 0.83, 0.498], ["S", "2a", 0, 0.1575, 0.3719], ["S", "2a", 0, 0.8268, 0.8646], ["S", "4b", 0.2489, 0.6626, 0.3747]], "relaxed_in": "r²SCAN", "starting_structure": "a measured one from the Crystallography Open Database"}, "ground_state": {"method": "r²SCAN", "program": "our DFT code", "energy_above_hull_meV_per_atom": 24, "magnetic_order": "none"}, "notes_on_the_results": {"notes": ["Charges from +1 to −1 were calculated, in a supercell of 64 atoms whose images lie 11.5 Å apart. There, at one mean-value k-point, away from Γ, VASP relaxed eight defect structures with PBEsol, and then, with r²SCAN, the best at each charge that the defect held. A relaxation stops, often at its first step in the second functional, once it is predicted to gain under 4 meV more in the first or 8 meV in the second, and that gain is counted. One that runs out of steps may have up to 50 meV left. The size correction (after Kumagai and Oba) uses a static permittivity of 13.2 to 14.4 by axis, from our DFT code's perturbation theory with r²SCAN. That functional gives this crystal a direct gap of only 0.16 eV, so the permittivity is a rough one, from a coarse k-mesh that avoids the points of high symmetry. Of three sites it is on the one that is lowest at a charge of −1, by 0.02 and 0.03 eV in PBEsol. Its other charges were started only there, and on another site its levels may differ.", "Aligned by the mean electrostatic potential, HSE06's valence-band top lies 0.61 eV below r²SCAN's, and its conduction-band bottom 0.15 eV above r²SCAN's, whose gap is 0.18 eV with the supercell's settings. Unless it is said below, a deep level stays put while those edges move, so its depth changes by that edge's shift.", "The level (0/−1) isn't settled: at a charge of 0, not every starting structure settled in the search for a distortion that traps its hole. It isn't known whether the defect can turn positive.", "At a charge of −1, it has 1 As at 1.76 Å and 3 Cu at 1.99 Å, where S had 1 As at 2.24 Å and 3 Cu at 2.29 Å.", "These energies put the crystal 24 meV per atom above its competing phases of other formulas, which is within the functional's error, so it is taken as level with them, which narrows the chemical potentials' range or fixes them.", "These further numbers aren't settled. With a calculated band mass of 0.6 free-electron masses, a hydrogen-like model would bind the hole at a charge of 0 by roughly 0.043 eV.", "These numbers aren't settled, and are only for information. With the Fermi level at the valence-band top, the formation energy came out at 3.42 eV or less at a charge of 0. A bound isn't a run's energy, but that of the next charge with a weakly bound carrier added.", "Another form of this crystal is 2 meV per atom lower, so this one may be unstable to a distortion that this supercell can't hold."]}, "run_times": {"this_property": ["Our DFT code, r²SCAN single point (16 atoms, 36 k-points): 14 s on 4 vCPUs (AMD EPYC).", "Our DFT code, HSE06 single point with band energies, 2 runs (16 atoms, 54 k-points): 2.5 min (bands at 2 k-points) and 2.8 min (bands at 4 k-points) on 16 vCPUs (AMD EPYC).", "Our DFT code, HSE06 single point (16 atoms, 54 k-points): 87 s on 16 vCPUs (AMD EPYC).", "Our DFT code, r²SCAN single point with band energies (16 atoms, 64 k-points, bands at 4 k-points): 14 s on 4 vCPUs (AMD EPYC).", "Our DFT code, r²SCAN DFPT permittivity and Born charges with their ground state (16 atoms, 36 k-points): 4.2 min on 16 vCPUs (AMD EPYC).", "Our DFT code, r²SCAN DFPT Γ-point phonons with their ground state (16 atoms, 36 k-points): 45 min on 16 vCPUs (AMD EPYC).", "pydefect, finite-size charge corrections, 7 runs: 2 to 3 s each on 4 vCPUs, summing to 15 s.", "Its runs, timed or not, include those on the perfect crystal, and any on an element, but not those behind its hull of competing phases."]}}